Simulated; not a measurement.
{"conductor": "Cu (fcc)", "boundary": "Σ13 (431)[-111] symmetric tilt boundary", "disorientation_deg": 27.8, "guest": "S", "series": ["The resistance that guests add to the Σ13 (431)[-111] symmetric tilt boundary of Cu (fcc)", "The resistance that S adds to conductors' grain boundaries"], "method": "Landauer transmission at zero bias between two semi-infinite perfect crystals, from plane-wave PAW DFT in our DFT code, in r²SCAN, PBEsol and LAK (the meta-GGA of Lebeda, Aschebrock and Kümmel), all on one structure. The junction's potential comes from a slab of 138 atoms, with about 15 Å or more of each crystal, k-points that span 38 Å or more, a Gaussian smearing of 0.1 eV and no search for lower electronic states. Each crystal's potential comes from a bulk run of its own. The plane waves fade out smoothly around 450 eV in r²SCAN, 360 eV in PBEsol and 570 eV in LAK. The conductance per area, G, is averaged over the electrons' energies at 300 K, with the atoms at rest, and is summed over 368 inequivalent k-points in r²SCAN, which the program refined. With G₁ and G₂ the perfect crystals' ballistic conductances, the specific resistance is 1/G − (1/G₁ + 1/G₂)/2, a formula that takes the arriving electrons' directions to be randomised. 1 fΩ m² is 10⁻¹⁵ Ω m². Those sizes and methods are of the cell with 3.07 guests per nm². The clean boundary has the same cutoffs, in its own repeat.", "structure_found_by": "The clean boundary is flat, ordered and at 0 K. 692 trials on interatomic potentials, ranked by the learned potential PET-MAD, proposed its forms. r²SCAN relaxed the best in a periodic bicrystal, whose boundaries are about 12 Å apart, and this is the lowest that ended soundly, or the simplest that ties with it. It was then set between two perfect crystals at r²SCAN's lattice, which were held at the offset of that bicrystal's grains, and r²SCAN relaxed the 19 Å between them again, in a slab with about 7 Å or more of each. At 1.02 guests per nm², a learned potential proposed the guest's sites, r²SCAN relaxed 8 of them, and the lowest sound one was taken. Each denser cell starts from that site in a smaller repeat, with no new search, so it needn't be the lowest form at its coverage, and whether it would form wasn't calculated. Every cell was relaxed as a bicrystal with guests at one of its two boundaries, whose grains could part and slide, and then between perfect crystals as the clean one was. The guests are an ordered array, and not a random one. The dilute guest had no moment over 0.1 μB, so no cell has spin.", "tests": "On 15 ordered grain boundaries in 11 conductors, 25 Å of each crystal in the slab changed the resistance by at most 0.5%. Relaxing a region about 10 Å thicker around each of those boundaries changed its resistance by at most 2%. As a second code, SIESTA with TBtrans repeated 200 of our smaller ordered boundaries in PBEsol, on the same structures and by the same formula. Of those, 95 had a guest, and 183 were drawn at random. It gave no result on 2 more. Our DFT code's whole resistance differed from SIESTA's by a median 1.3%, and by at most 20%. In seven null tests, in which the guest was the host's own atom in a shaken supercell, the resistance came within 1.5% of the clean boundary's, and our margin for a real change is twice that. Without the refined run, what the guests add in the main method moved by a median 0.2% of the clean boundary's resistance, and by at most 3%, in 51 cells of 19 cases. A null test at copper's coherent twin was then 3.6% off, so without that run the margin is 7% at a boundary that reflects under a tenth.", "lab_check": "We found no usable measurement of what a known amount of an impurity adds to a boundary's resistance. On elemental metals' clean boundaries this method missed its lab check, as in earlier studies, since real polycrystals resisted up to several times as much.", "the_dilute_site": {"about": "In r²SCAN, PBEsol and RPBE, on r²SCAN's structures, scaled to each method's lattice, at a fixed length and at 0 K. A negative energy favours the boundary over the guest's lowest site in the bulk. In 20 tests, twice the area moved such an energy by about 0.04 eV on average (3 to 6% of the mean size), and by 0.2 eV at most. The lab check above isn't of these energies.", "sort": "in place of Cu", "distance_from_the_boundary's_plane_A": 0.0, "segregation_energy_eV": {"r²SCAN": -1.09, "PBEsol": -1.01, "RPBE": -0.93}}, "by_coverage": [{"guests_per_nm2": 1.02, "guests'_spacing_along_their_rows_and_between_those_A": [9.8, 10.0], "doubts": ["Some of these results are doubtful; see the notes after them."], "results": {"r²SCAN": {"specific_resistance_fOhm_m2": 0.278, "conductance_per_fOhm_m2": 0.8755, "perfect_crystal's_ballistic_conductance_per_fOhm_m2": 1.16, "percent_of_channels_reflected": 24.3, "program's_estimate_of_the_k_sum's_error_in_the_conductance_percent": 0.8}, "PBEsol": {"specific_resistance_fOhm_m2": 0.274, "conductance_per_fOhm_m2": 0.8791, "perfect_crystal's_ballistic_conductance_per_fOhm_m2": 1.16, "percent_of_channels_reflected": 24.1, "program's_estimate_of_the_k_sum's_error_in_the_conductance_percent": 0.8}, "LAK": {"specific_resistance_fOhm_m2": 0.285, "conductance_per_fOhm_m2": 0.8688, "perfect_crystal's_ballistic_conductance_per_fOhm_m2": 1.15, "percent_of_channels_reflected": 24.7, "program's_estimate_of_the_k_sum's_error_in_the_conductance_percent": 0.8}}, "clean_boundary's_specific_resistance_fOhm_m2": {"r²SCAN": 0.141, "PBEsol": 0.141, "LAK": 0.146}, "added_resistance_fOhm_m2": {"r²SCAN": 0.136, "PBEsol": 0.133, "LAK": 0.138}, "added_as_percent_of_the_clean": {"r²SCAN": 97, "PBEsol": 95, "LAK": 95}, "agreement": "All 3 methods with a value have it raise the resistance, by 95% to 97%.", "in_r²SCAN": {"guest's_neighbours_within_1.25_times_its_shortest_bonds_A": {"Cu": [2.25, 2.25, 2.31, 2.34, 2.39, 2.47, 2.48]}, "widening_over_the_clean_boundary_A": 0.02, "grains'_slide_from_the_start_A": 0.0, "largest_change_in_a_distance_under_3.5_A_from_the_start_A": 0.02, "guest's_Bader_charge_e": -0.79}, "notes_on_the_results": {"doubts": ["In r²SCAN and PBEsol and LAK this cell or the clean one lacks the second, refined self-consistent run, so their difference is less sure."]}}, {"guests_per_nm2": 3.07, "guests'_spacing_along_their_rows_and_between_those_A": [5.7, 5.8], "doubts": ["Some of these results are doubtful; see the notes after them."], "results": {"r²SCAN": {"specific_resistance_fOhm_m2": 0.573, "conductance_per_fOhm_m2": 0.6948, "perfect_crystal's_ballistic_conductance_per_fOhm_m2": 1.16, "percent_of_channels_reflected": 39.8, "program's_estimate_of_the_k_sum's_error_in_the_conductance_percent": 0.6}, "PBEsol": {"specific_resistance_fOhm_m2": 0.559, "conductance_per_fOhm_m2": 0.7028, "perfect_crystal's_ballistic_conductance_per_fOhm_m2": 1.16, "percent_of_channels_reflected": 39.3, "program's_estimate_of_the_k_sum's_error_in_the_conductance_percent": 0.6}, "LAK": {"specific_resistance_fOhm_m2": 0.59, "conductance_per_fOhm_m2": 0.6861, "perfect_crystal's_ballistic_conductance_per_fOhm_m2": 1.15, "percent_of_channels_reflected": 40.5, "program's_estimate_of_the_k_sum's_error_in_the_conductance_percent": 0.6}}, "clean_boundary's_specific_resistance_fOhm_m2": {"r²SCAN": 0.141, "PBEsol": 0.141, "LAK": 0.146}, "added_resistance_fOhm_m2": {"r²SCAN": 0.432, "PBEsol": 0.418, "LAK": 0.444}, "added_as_percent_of_the_clean": {"r²SCAN": 305, "PBEsol": 297, "LAK": 303}, "agreement": "All 3 methods with a value have it raise the resistance, by 297% to 305%.", "in_r²SCAN": {"guest's_neighbours_within_1.25_times_its_shortest_bonds_A": {"Cu": [2.26, 2.26, 2.32, 2.37, 2.4, 2.45, 2.45]}, "widening_over_the_clean_boundary_A": 0.04, "grains'_slide_from_the_start_A": 0.0, "largest_change_in_a_distance_under_3.5_A_from_the_start_A": 0.22, "guest's_Bader_charge_e": -0.81}, "notes_on_the_results": {"doubts": ["In r²SCAN and PBEsol and LAK this cell or the clean one lacks the second, refined self-consistent run, so their difference is less sure."]}}], "the_boundary": {"about": "In r²SCAN, for the clean boundary in the periodic bicrystal. A bond joins atoms within 3.05 Å. An atom is disturbed if its neighbours lie, as a root mean square, over a tenth of the shortest bond from their places in either grain.", "lattice_constants_A": [3.576, 3.576, 3.576], "energy_J_m2": 0.94, "excess_volume_A3_per_A2": 0.28, "repeat's_area_A2": 32.6, "the_boundary's_plane_is": "a mirror", "disturbed_atoms_per_nm2": 36.8, "net_bonds_missing_per_nm2": 24.5, "shortest_distances_A": {"bicrystal": {"Cu–Cu": 2.29}, "bulk": {"Cu–Cu": 2.53}}}, "structure_at_3.07_guests_per_nm2": {"guest's_place_among_the_atoms_between_counted_from_0": 25, "repeat_in_the_plane_A": [[6.1932, 0.0, 0.0], [2.0644, 5.2632, 0.0]], "lower_crystal": {"fills_the_heights_below_A": 2.944, "vectors_A": [[2.0644, 5.2632, 0.0], [-6.1932, 0.0, 0.0], [-2.0644, 1.417, 0.3506]], "atoms_A": [["Cu", 6.197, 4.553, 5.924]]}, "atoms_between_A": [["Cu", 2.067, 3.745, 3.118], ["Cu", 6.195, 5.16, 3.466], ["Cu", 2.067, 1.32, 3.816], ["Cu", 6.195, 2.734, 4.172], ["Cu", 4.128, 4.153, 4.516], ["Cu", 6.192, 0.306, 4.871], ["Cu", 4.132, 1.722, 5.222], ["Cu", 2.063, 3.144, 5.575], ["Cu", 6.189, 4.555, 5.925], ["Cu", 2.064, 0.716, 6.26], ["Cu", 6.197, 2.13, 6.632], ["Cu", 4.125, 3.546, 6.967], ["Cu", 2.054, 4.972, 7.326], ["Cu", 4.138, 1.121, 7.676], ["Cu", 2.067, 2.53, 8.029], ["Cu", 6.179, 3.938, 8.393], ["Cu", 2.05, 0.116, 8.687], ["Cu", 6.21, 1.524, 9.134], ["Cu", 4.125, 2.924, 9.452], ["Cu", 2.047, 4.346, 9.736], ["Cu", 4.103, 0.543, 10.067], ["Cu", 2.068, 1.942, 10.524], ["Cu", 6.156, 3.289, 10.888], ["Cu", 4.063, 4.765, 11.048], ["Cu", 2.118, 3.754, 12.228], ["S", 4.516, 0.037, 12.228], ["Cu", 4.149, 2.406, 12.228], ["Cu", 6.606, 1.157, 12.229], ["Cu", 4.063, 4.765, 13.408], ["Cu", 6.156, 3.289, 13.568], ["Cu", 2.069, 1.942, 13.932], ["Cu", 4.104, 0.542, 14.389], ["Cu", 2.048, 4.345, 14.721], ["Cu", 4.126, 2.924, 15.005], ["Cu", 6.211, 1.523, 15.322], ["Cu", 2.052, 0.116, 15.77], ["Cu", 6.18, 3.937, 16.064], ["Cu", 2.068, 2.53, 16.428], ["Cu", 4.139, 1.12, 16.781], ["Cu", 2.055, 4.971, 17.13], ["Cu", 4.126, 3.545, 17.49], ["Cu", 6.199, 2.129, 17.824], ["Cu", 2.066, 0.715, 18.196], ["Cu", 6.19, 4.554, 18.532], ["Cu", 2.065, 3.143, 18.881], ["Cu", 4.134, 1.721, 19.235], ["Cu", 6.194, 0.306, 19.585], ["Cu", 4.13, 4.153, 19.94], ["Cu", 6.197, 2.733, 20.285], ["Cu", 2.069, 1.32, 20.64], ["Cu", 6.197, 5.16, 20.99], ["Cu", 2.069, 3.744, 21.338]], "upper_crystal": {"fills_the_heights_above_A": 21.513, "vectors_A": [[-2.0644, -5.2632, 0.0], [6.1932, 0.0, 0.0], [2.0644, -1.417, 0.3506]], "atoms_A": [["Cu", 6.199, 4.553, 18.532]]}}, "run_times": ["r²SCAN relaxation between two leads, in our DFT code (92 atoms): 11 s on one H200.", "r²SCAN relaxation of a bicrystal and its third vector, in our DFT code, 2 runs (204 atoms): 11 to 15 s each on one H100.", "r²SCAN relaxation between two leads, in our DFT code, 2 runs (92 to 276 atoms): 179 to 481 s each on 32 vCPUs (Intel Xeon).", "r²SCAN transmission in our DFT code (414 atoms): 333 s on one H100.", "PBEsol transmission in our DFT code (414 atoms): 380 s on one H100.", "LAK transmission in our DFT code (414 atoms): 430 s on one H100.", "r²SCAN transmission in our DFT code, 2 runs (138 atoms): 2,221 to 2,475 s each on 32 vCPUs (Intel Xeon).", "PBEsol transmission in our DFT code, 2 runs (138 atoms): 962 to 1,361 s each on 32 vCPUs (AMD EPYC, Intel Xeon).", "LAK transmission in our DFT code, 2 runs (138 atoms): 2,374 to 2,443 s each on 32 vCPUs (AMD EPYC, AMD EPYC 9755).", "r²SCAN relaxation of a bicrystal and its third vector, in our DFT code, 2 runs (68 atoms): 112 to 138 s each on 16 vCPUs (AMD EPYC 9755, Intel Xeon)."]}